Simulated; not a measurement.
{"formula": "Sr2IrPd3Ge4", "space_group": "P-4m2", "property": "relaxed structure and formation energy", "method": {"name": "r²SCAN", "program": "dft", "known_error": "On alloys and other crystals with few anions or none in our tests, it missed measured formation enthalpies by 0.05 eV per atom and volumes by 1.5% on average. Its competing phases and elements may have used any of our builds. Put on one zero, their energies agreed within 0.13 meV per atom in nine of ten, but about one magnetic run in fifty ended in another state."}, "notes": ["A learned potential took the relaxation's first steps, and DFT finished it. No distortion of lower symmetry was looked for, except any that an order of spins or orbitals brings, so the crystal may be unstable against one.", "The values with spin–orbit coupling rest on a further run, with no atom moved. All the others leave it out.", "The hull is built from a list of measured and predicted phases of these elements, in the same method. Most of those were relaxed by a learned potential and then loosely by DFT, which in a few left the potential's cell as it was.", "In our tests the cohesive energies of 22 transition metals missed by 0.4 eV per atom on average, and a compound carries its elements' errors in proportion.", "The states at the Fermi level are averaged over about 0.1 eV.", "A label such as Pd1 counts that element's sites, in the structure's order.", "Our list of phases has no other structure of this formula, so none was compared."], "structure": {"cell": {"a": 4.287, "c": 10.577}, "sites": [["Sr", "2g", 0, 0.5, 0.2532], ["Ir", "1a", 0, 0, 0], ["Pd", "1b", 0.5, 0.5, 0], ["Pd", "2g", 0, 0.5, 0.6318], ["Ge", "1c", 0.5, 0.5, 0.5], ["Ge", "1d", 0, 0, 0.5], ["Ge", "2g", 0, 0.5, 0.8759]], "relaxed_in": "r²SCAN", "before_relaxation": {"source": "a calculated one from the Alexandria database", "space_group": "P-4m2", "cell": {"a": 4.301, "c": 10.726}, "sites": [["Sr", "2g", 0, 0.5, 0.2541], ["Ir", "1a", 0, 0, 0], ["Pd", "1b", 0.5, 0.5, 0], ["Pd", "2g", 0, 0.5, 0.6336], ["Ge", "1c", 0.5, 0.5, 0.5], ["Ge", "1d", 0, 0, 0.5], ["Ge", "2g", 0, 0.5, 0.8739]]}}, "values": {"formation_energy_eV_per_atom": -0.693, "energy_above_hull_meV_per_atom": 35, "cohesive_energy_eV_per_atom": 4.55, "band_gap_eV": 0.0, "states_at_fermi_level_per_eV_per_atom": 0.45, "unenhanced_sommerfeld_coefficient_mJ_per_K2_per_mol_of_atoms": 1.06, "density_g_per_cm3": 8.35, "volume_Å3_per_atom": 19.44, "magnetic_order": "none", "formation_energy_with_spin_orbit_eV_per_atom": -0.688, "band_gap_with_spin_orbit_eV": 0.0, "states_at_fermi_level_with_spin_orbit_per_eV_per_atom": 0.45, "dimensions_of_bonding": 3, "is_polar": false, "nearest_neighbours_Å": {"Ir–Ge": 2.51, "Pd–Ge": 2.51, "Sr–Pd": 3.27}, "neighbours": {"Sr": "6 Pd (4 at 3.27 and 2 at 3.43 Å), 8 Ge (4 at 3.33 and 4 at 3.38 Å) and 2 Ir at 3.43 Å [1 more Ge at 3.99 Å]", "Ir": "4 Ge at 2.51 Å, 4 Pd at 3.03 Å and 4 Sr at 3.43 Å", "Pd1": "4 Ge at 2.51 Å, 4 Ir at 3.03 Å and 4 Sr at 3.43 Å", "Pd2": "5 Ge (4 at 2.56 and 1 at 2.58 Å) and 4 Sr at 3.27 Å", "Ge1 and Ge2": "4 Pd at 2.56 Å, 4 Ge at 3.03 Å and 4 Sr at 3.38 Å [distorted cuboctahedron]", "Ge3": "2 Ir at 2.51 Å, 3 Pd (2 at 2.51 and 1 at 2.58 Å) and 4 Sr at 3.33 Å"}, "lowest_mixture_of_other_formulas": [{"formula": "SrPd2Ge2", "space_group": "I4/mmm", "share_of_atoms": 0.75, "formation_energy_eV_per_atom": -0.731, "structure_is_from": "the Materials Project"}, {"formula": "SrIr2Ge2", "space_group": "I4/mmm", "share_of_atoms": 0.25, "formation_energy_eV_per_atom": -0.721, "structure_is_from": "the Materials Project"}], "energy_above_that_mixture_meV_per_atom": 35}, "notes_on_the_results": {"notes": ["The formation energy is relative to fcc Sr (ferromagnetic in r²SCAN, unlike the real metal; the moments lower that metal by about 8 meV per Sr atom), fcc Ir, fcc Pd (ferromagnetic in r²SCAN, unlike the real metal; the moments lower that metal by about 10 meV per Pd atom) and diamond Ge.", "No lower state came from starting with parallel or opposed spins."]}, "run_times": {"relaxation_and_ground_state": ["The learned potential PET-MAD, first guess at the structure, which DFT may not use (10 atoms): 14 s on 4 vCPUs (AMD EPYC).", "r²SCAN single point, 9 runs (10 atoms): from 13 s (196 k-points, light settings) to 37 s (432 k-points) on 4 vCPUs, summing to 3.1 min.", "r²SCAN single point, 3 runs (20 atoms, spin-polarised, light settings): from 19 s (100 k-points) to 27 s (128 k-points) on 16 vCPUs (AMD EPYC), summing to 65 s.", "r²SCAN relaxation (10 atoms, 196 k-points, 6 steps): 42 s on 4 vCPUs (AMD EPYC).", "r²SCAN single point with band energies (10 atoms, 256 k-points, bands at 115 k-points): 12 s on 16 vCPUs (AMD EPYC).", "r²SCAN single point with density of states (10 atoms, 147 k-points, 1,176-point k-mesh for the density of states): 14 s on 16 vCPUs (AMD EPYC).", "r²SCAN+SOC single point with density of states (10 atoms, 147 k-points, 1,176-point k-mesh for the density of states): 51 s on 16 vCPUs (AMD EPYC).", "Together these used 54 vCPU-minutes."]}}